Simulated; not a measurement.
{"formula": "In2Te2S", "space_group": "I4_1md", "property": "lattice thermal conductivity", "of": {"temperature_K": 300}, "method": {"name": "harmonic phonons by finite displacements in r²SCAN+rVV10", "program": "Our DFT code for the forces and phonopy 4.13 for the interpolation, with our own scripts for the force constants and sums", "known_error": "In our tests of r²SCAN, 11 of 136 crystals with a measured structure had an imaginary mode, and in 7 crystals whose lowest mode was at 20i to 73i cm⁻¹, VASP's lay within 9 cm⁻¹ of it."}, "notes": ["Wavevectors q are in the reciprocal axes of the conventional cell.", "The values leave out spin–orbit coupling.", "The remaining notes are on the crystal's structure and ground state.", "The gap in r²SCAN+rVV10 is typically 20 to 30% too narrow, by our tests."], "values": {"conductivity_W_per_m_K": null}, "structure": {"cell": {"a": 7.837, "c": 12.942}, "sites": [["In", "8b", 0, 0.2445, 0], ["Te", "8b", 0, 0.2363, 0.2163], ["S", "4a", 0, 0, 0.6443]], "relaxed_in": "r²SCAN+rVV10", "starting_structure": "a calculated one from the Alexandria database"}, "ground_state": {"method": "r²SCAN+rVV10", "program": "our DFT code", "energy_above_hull_meV_per_atom": 126, "magnetic_order": "none"}, "notes_on_the_results": {"notes": ["No conductivity was calculated, since the Boltzmann equation needs every phonon to be real.", "There are imaginary modes at 1 of the 4 wavevectors that were calculated. The lowest calculated mode is 15i cm⁻¹ at q = (1/2, 0, 1/2). It has 48% of its kinetic energy on Te, 34% on In and 17% on S, and moves the atoms mostly perpendicular to c. S moves furthest. So the crystal would probably distort at 0 K, unless zero-point motion prevents it. Heat can make such a structure stable, which harmonic phonons can't show.", "The remaining notes are on the crystal's structure and ground state.", "Another structure of this formula, one from Alexandria in space group C2/m, lies 61 meV per atom below the crystal."]}, "run_times": {"this_property": ["Our DFT code, r²SCAN+rVV10 single point (10 atoms, 4×4×4 k-mesh): 22 s on 4 vCPUs (Intel Xeon).", "Our DFT code, r²SCAN+rVV10 single point, 41 runs: from 8 s (10 atoms, 4×4×4 k-mesh) to 27 s (20 atoms, 32 k-points) on 16 vCPUs (AMD EPYC), summing to 13 min.", "Our DFT code, r²SCAN DFPT permittivity and Born charges with their ground state (10 atoms, 75 k-points, 6×6×6 k-mesh for the density and further k-points of its own for the field's response): 48 s on 16 vCPUs (AMD EPYC).", "phonopy, phonon spectrum and thermal properties from given force constants (10 atoms): 2 s on 4 vCPUs (AMD EPYC).", "phonopy, phonon density of states from given force constants (10 atoms): 2 s on 4 vCPUs (AMD EPYC).", "Together these used 3.8 vCPU-hours."]}}